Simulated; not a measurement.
{"formula": "Sr2MgGe2O7", "space_group": "P-42_1m", "property": "core-level shift in X-ray photoemission", "of": {"line": "Mg 2p", "reference": "magnesium, in space group 194"}, "method": {"name": "r²SCAN without spin–orbit coupling, with a core electron taken out of one atom in a supercell of 48 atoms, and the valence electrons relaxed (ΔSCF). Our own script subtracts the reference crystal's result", "program": "VASP 6.6.1, with our DFT code and pydefect 0.10.1 for a charged supercell's images", "known_error": "In our tests on 16 lines of oxides with a gap, 11 shifts were 0.4 to 1.5 eV above the measured ones, by 1.1 on average, and the others, which were Ti's and those of the narrow-gap Bi₂O₂Se, were up to 0.8 below them."}, "notes": ["The hole leaves the supercell charged. The screening part includes a correction of +0.80 eV for its periodic images, with the electrons' permittivity of 2.9 to 3.0 that our DFT code gives in r²SCAN.", "Where Mg is bonded to oxygen or fluorine, as here, its line is less sure than usual. In our tests on oxides, a second code's shifts differed from VASP's by 0.3 to 0.5 eV.", "Counted from the valence band's top, as the known error's measurements of such crystals are too, a shift tells as much of that top as of the atom's charge. Counted from the Fermi level, as most spectra are, the line would lie higher by up to that top's real distance from the conduction band. The top is r²SCAN's, whose error differs between kinds of state, so a small shift between two crystals with unlike tops may be the functional's.", "A positive shift is a higher binding energy than the reference's. The initial-state part is from the level's depth in the ground state, and the screening part is positive where the hole is screened less well than in the reference. Satellites, vibrations and surfaces are left out.", "The level's depth is from the crystal's own cell, and the screening part from two runs of the supercell with the same settings, with the hole and without. There the hole's atom is a species of its own, and the others may have softer PAW files.", "The reference was calculated at its measured structure.", "The remaining notes are on the crystal's structure and ground state.", "The gap in r²SCAN is typically 20 to 30% too narrow, by our tests."], "structure": {"cell": {"a": 8.175, "c": 5.318}, "sites": [["Sr", "4e", 0.1652, 0.6652, 0.4917], ["Mg", "2a", 0, 0, 0], ["Ge", "4e", 0.3572, 0.8572, 0.0505], ["O", "2c", 0, 0.5, 0.817], ["O", "4e", 0.3615, 0.8615, 0.7261], ["O", "8f", 0.0816, 0.1783, 0.7949]], "relaxed_in": "r²SCAN", "starting_structure": "a calculated one from the Materials Project"}, "values": {"binding_energy_from_the_valence_band_top_eV": 46.95, "binding_energy_shift_eV": -2.55, "initial_state_part_eV": -5.02, "screening_part_eV": 2.47, "counted_from": "the valence band's top", "reference_counted_from": "the Fermi level"}, "ground_state": {"method": "r²SCAN", "program": "our DFT code", "energy_above_hull_meV_per_atom": 0, "magnetic_order": "none"}, "run_times": {"this_property": ["Our DFT code, r²SCAN DFPT permittivity and Born charges with their ground state (24 atoms, 24 k-points, further k-points of its own for the field's response): 29 s on 16 vCPUs (AMD EPYC).", "pydefect, image-charge correction: 2 s on 4 vCPUs (AMD EPYC).", "Its runs, timed or not, include those on its reference."]}}